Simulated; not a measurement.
{"formula": "Cu6CrO8", "space_group": "Fm-3m", "property": "relaxed structure and formation energy", "method": {"name": "r²SCAN+U (U = 1 eV on Cr)", "program": "dft", "known_error": "On oxides and halides with a U in our tests, it missed measured formation enthalpies by 0.03 eV per atom and volumes by 1% on average. Its competing phases and elements may have used any of our builds. Put on one zero, their energies agreed within 0.13 meV per atom in nine of ten, but about one magnetic run in fifty ended in another state."}, "notes": ["A learned potential took the relaxation's first steps, and DFT finished it. No distortion of lower symmetry was looked for, except any that an order of spins or orbitals brings, so the crystal may be unstable against one.", "The hull is built from a list of measured and predicted phases of these elements, in the same method. Most of those were relaxed by a learned potential and then loosely by DFT, which in a few left the potential's cell as it was.", "The energies of the metals with a U, and of O₂, F₂ and Cl₂, each have a shift that is fitted to measured formation enthalpies.", "The formation energy is relative to fcc Cu, Cr's fitted energy and O₂'s fitted energy.", "Our list of phases has no other structure of this formula, so none was compared.", "r²SCAN binds monovalent Cu in oxides too weakly against divalent Cu and the metal, by about 0.1 eV for each Cu atom in our test against measurement. So it makes Cu₂O unstable against CuO and Cu, though the real one is stable.", "Its gap is called direct or indirect in the zone of the magnetic cell, which is twice as large as the crystal's primitive cell and folds its bands.", "r²SCAN+U can choose the wrong magnetic order, or give one to a crystal that really has none."], "caution": "Some of these results are doubtful; see the notes after them.", "values": {"formation_energy_eV_per_atom": -0.996, "energy_above_hull_meV_per_atom": 96, "band_gap_eV": 0.06, "gap_is_direct": true, "least_direct_gap_eV": 0.06, "density_g_per_cm3": 5.11, "volume_Å3_per_atom": 12.16, "magnetic_order": "antiferromagnetic", "kind_of_order_is_decided_in_this_method": false, "net_moment_μB_per_formula_unit": 0.0, "dimensions_of_bonding": 3, "is_polar": false, "nearest_neighbours_Å": {"Cu–O": 1.9, "Cr–O": 2.12}, "neighbours": {"Cu": "4 O at 1.90 Å [CuO₄ square, angles 80 to 100°]", "Cr": "8 O at 2.12 Å [CrO₈ cube]", "O": "3 Cu at 1.90 Å and 1 Cr at 2.12 Å"}, "shortest_distances_of_other_pairs_Å": {"Cu–Cu": 3.18, "Cu–Cr": 3.18}, "lowest_mixture_of_other_formulas": [{"formula": "CuO", "space_group": "C2/c", "share_of_atoms": 0.8, "formation_energy_eV_per_atom": -0.845, "structure_is_from": "the Materials Project"}, {"formula": "CrO2", "space_group": "P4_2/mnm", "share_of_atoms": 0.2, "formation_energy_eV_per_atom": -2.077, "structure_is_from": "the Materials Project"}], "energy_above_that_mixture_meV_per_atom": 96}, "structure": {"cell": {"a": 9.004}, "sites": [["Cu", "24d", 0, 0.25, 0.25], ["Cr", "4a", 0, 0, 0], ["O", "32f", 0.1358, 0.1358, 0.1358]], "relaxed_in": "r²SCAN+U (U = 1 eV on Cr)", "before_relaxation": {"source": "a calculated one, made by putting other elements into a structure from the Materials Project or the Crystallography Open Database and relaxing it with the learned potential PET-OMat", "space_group": "Fm-3m", "cell": {"a": 9.103}, "sites": [["Cu", "24d", 0, 0.25, 0.25], ["Cr", "4a", 0, 0, 0], ["O", "32f", 0.1376, 0.1376, 0.1376]]}}, "notes_on_the_results": {"notes": ["Through its 4 O, Cu shares edges with 2 Cr, and corners with 8 Cu (Cu–O–Cu 114°). Through its 8 O, Cr shares edges with 12 Cu.", "The magnetic order is undecided, since the lowest states are too close to rank with confidence.", "In its magnetic order, a distortion shifts atoms by up to 0.01 Å, which is averaged out in the structure that is given.", "Occupations of the d shells' natural orbitals, out of 1 for each spin, with U = 1 eV on Cr: Cr, majority 0.98 × 2, 0.47, 0.45, 0.43 and minority 0.24 × 2, 0.23, 0.06 × 2.", "The electrons with a U may settle in several states, and this is the lowest that a search found in this cell.", "The crystal has moments on Cu, which has no U, and in our tests on such compounds so narrow a gap in r²SCAN+U was typically a seventh of HSE06's."]}, "run_times": {"relaxation_and_ground_state": ["r²SCAN+U single point, 19 runs: from 6 s to 93 s (both of those: 15 atoms, 4×4×4 k-mesh, spin-polarised) on 4 vCPUs (AMD EPYC), summing to 8.3 min.", "r²SCAN+U single point, 22 runs (spin-polarised): from 7 s (15 atoms, 196 k-points, light settings) to 2.5 min (30 atoms, 108 k-points, light settings) on 16 vCPUs, summing to 10 min.", "r²SCAN+U search for the lowest filling of the orbitals, 3 runs (spin-polarised, light settings): from 4 s (15 atoms, 16 k-points) to 4.1 min (30 atoms, 8 k-points) on 4 vCPUs (AMD EPYC), summing to 7.4 min.", "r²SCAN+U relaxation, 4 runs (spin-polarised): from 20 s (15 atoms, 6×6×6 k-mesh, 5 steps) to 1.7 min (30 atoms, 256 k-points, 2 steps) on 16 vCPUs, summing to 2.7 min.", "r²SCAN+U single point (15 atoms, 196 k-points, spin-polarised, light settings): 41 s on 4 vCPUs (AMD EPYC).", "r²SCAN+U single point, 4 runs (15 atoms, 196 k-points, spin-polarised, light settings): 31 to 78 s each on 16 vCPUs, summing to 3.3 min.", "r²SCAN+U relaxation, with its SCF unconverged (30 atoms, 96 k-points, spin-polarised): 8.8 min on 16 vCPUs (Intel Xeon).", "r²SCAN+U relaxation (30 atoms, 96 k-points, spin-polarised, 11 steps): 25 min on 32 vCPUs (AMD EPYC).", "r²SCAN+U single point with band energies, 2 runs (30 atoms, 256 k-points, spin-polarised): 2.8 min (bands at 176 k-points) and 3.1 min (bands at 6 k-points) on 16 vCPUs.", "Together these used 23 vCPU-hours."]}}